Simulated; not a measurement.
{"formula": "MnN2Se2", "space_group": "C2/m", "property": "surface energy and work function", "of": {"face": "(0 0 1)", "terminations": ["Se, with Mn at 1.40 Å beneath it as cut", "N, with N at 0.86 Å beneath it as cut"]}, "method": {"name": "r²SCAN+rVV10 on a slab", "program": "dft", "known_error": "In our r²SCAN tests on four faces of Fe and Ni, work functions were 0.25 to 1.0 eV too low, and Fe's mean surface energy matched measurement; other magnets' are untested."}, "notes": ["The slab was started in the crystal's magnetic order, and no other was tried at the face.", "The surface stress is rough: in our test on one face of a metal, it went from 0.8 to 1.9 N/m with the mesh and the thickness.", "Layers, chains or molecules can stay where the learned potential left them, with forces under the limit, so the outer atoms' moves are unsure.", "The moments are sizes, for each element's outermost atoms, however deep those lie. Each is within a sphere whose radius is about 0.4 of its atom's shortest bond, so a change in that bond at the face changes the value by that alone.", "The cut breaks no bond between nearest neighbours.", "The slab's two sides differ, so its energy and stress are their means, and any pair of numbers is in the order of the terminations.", "The slab is bare and stoichiometric. A learned potential (PET-OMat) chose its cut and starting positions, from which r²SCAN+rVV10 relaxed it, with its middle held. A reconstruction may have been missed, and no other thickness was tried.", "The remaining notes are on the crystal's structure and ground state.", "r²SCAN+rVV10 can give a metal moments that are too large, or that the real one lacks, and can choose the wrong order."], "caution": "The crystal's structure or ground state is in some doubt; see the notes after the results.", "values": {"mean_surface_energy_J_per_m2": 0.084, "cleavage_energy_meV_per_A2": 10.5, "work_function_eV": [5.27, 5.24], "mean_tensile_surface_stress_averaged_over_directions_N_per_m": 0.1, "outer_atoms_move_out_from_slab_middle_A": [{"Se": -0.01}, {"N": 0.15}], "moment_within_spheres_of_topmost_atoms_μB": [{"Mn": 3.24}, {"Mn": 3.24}], "their_moment_within_spheres_in_the_crystal_μB": [{"Mn": 3.22}, {"Mn": 3.22}]}, "structure": {"cell": {"a": 6.145, "b": 3.536, "c": 9.747, "beta": 83.57}, "sites": [["Mn", "2a", 0, 0, 0], ["N", "4i", 0.0469, 0, 0.5445], ["Se", "4i", 0.3585, 0, 0.8559]], "relaxed_in": "r²SCAN+rVV10", "starting_structure": "a calculated one from the Alexandria database", "slab": {"atoms": 10, "thickness_A": 19.4, "surface_cell": {"a": 3.54, "b": 3.54, "gamma": 119.9}}}, "ground_state": {"method": "r²SCAN+rVV10", "program": "dft", "energy_above_hull_meV_per_atom": 20, "magnetic_order": "ferromagnetic", "kind_of_order_is_decided_in_this_method": false}, "notes_on_the_results": {"notes": ["The remaining notes are on the crystal's structure and ground state.", "The crystal's relaxation moved far from the starting structure.", "The magnetic order is undecided, since the lowest states are too close to rank with confidence.", "The ground state's bands, in r²SCAN+rVV10, touch or overlap only slightly, and that functional can close a real gap."]}, "run_times": {"this_property": ["The learned potential PET-OMat, first guess at the structure, which DFT may not use (5 atoms): 4 s on 4 vCPUs (AMD EPYC).", "The learned potential PET-OMat, screening and relaxations of candidate slabs (at most 96 atoms, 14 faces): 3.7 min on 16 vCPUs (AMD EPYC).", "r²SCAN+rVV10 relaxation in a fixed cell (10 atoms, 121 k-points, spin-polarised, cell with vacuum, 5 steps): 41 s on 16 vCPUs (Intel Xeon).", "r²SCAN+rVV10 single point, 2 runs (spin-polarised): 36 s (5 atoms, 1,792 k-points) and 40 s (10 atoms, 256 k-points, cell with vacuum) on 16 vCPUs (Intel Xeon).", "Together these used 90 vCPU-minutes."]}}